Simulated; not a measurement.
{"formula": "Ba4MnN4", "space_group": "P-1", "property": "effective masses", "method": {"name": "r²SCAN without spin–orbit coupling or phonons, as the bare bands' conductivity masses, averaged over each edge's carriers at 300 K", "program": "The DFT code and BoltzTraP2 26.3.1", "known_error": "We have no test on magnets, whose masses depend strongly on the functional."}, "notes": ["A carrier's mass is the harmonic mean over directions.", "The distance to the next band is the least at one k-point, among the states within 0.1 eV of the edge.", "The moments are held in their order, which a real crystal may have lost at 300 K. Another order, even of nearly the same energy, can halve or double a heavy mass.", "The remaining notes are on the crystal's structure and ground state.", "r²SCAN can choose the wrong magnetic order, or give one to a crystal that really has none."], "caution": "Some of these results are doubtful; see the notes after them.", "values": {"electron_mass_mₑ": 0.92, "electron_masses_by_direction_mₑ": {"at 2° from [011]": 0.4, "at 2° from the normal to the bc plane": 1.9, "at 17° from [01−1]": 4.4}, "electron_density_of_states_mass_mₑ": 1.7, "effective_density_of_conduction_states_at_300_K_per_cm3": 5.7e+19, "distance_to_the_next_conduction_band_of_its_spin_eV": 0.07, "hole_mass_mₑ": 2.7, "hole_masses_by_direction_mₑ": {"at 9° from a": 1.4, "at 17° from [111]": 3.1, "at 17° from [01−1]": 9.7}, "hole_density_of_states_mass_mₑ": 3.3, "effective_density_of_valence_states_at_300_K_per_cm3": 1.5e+20, "distance_to_the_next_valence_band_of_its_spin_eV": 0.05}, "structure": {"cell": {"a": 6.377, "b": 7.14, "c": 9.307, "alpha": 104.04, "beta": 93.63, "gamma": 96.01}, "sites": [["Ba", "2i", 0.2392, 0.4165, 0.4368], ["Ba", "2i", 0.2368, 0.5173, 0.8933], ["Ba", "2i", 0.2506, 0.1109, 0.0833], ["Ba", "2i", 0.2585, 0.0264, 0.6274], ["Mn", "2i", 0.2034, 0.7768, 0.2617], ["N", "2i", 0.0305, 0.694, 0.3832], ["N", "2i", 0.0432, 0.7837, 0.0968], ["N", "2i", 0.3064, 0.0242, 0.3419], ["N", "2i", 0.3998, 0.6209, 0.2186]], "relaxed_in": "r²SCAN", "starting_structure": "a calculated one from the Alexandria database"}, "ground_state": {"method": "r²SCAN", "program": "dft", "energy_above_hull_meV_per_atom": 95, "magnetic_order": "antiferromagnetic", "kind_of_order_is_decided_in_this_method": false}, "notes_on_the_results": {"notes": ["The gap of these bands, 0.13 eV, is well under HSE06's, 0.48, but HSE06 can overstate the gaps of such compounds, so either may be the nearer.", "The real crystal may be a metal, without these band edges.", "The magnetic cell is twice as large as the crystal's primitive cell. That folds the bands, so the next band can be the same one, brought from another wavevector.", "The remaining notes are on the crystal's structure and ground state.", "The magnetic order is undecided, since the lowest states are too close to rank with confidence.", "Calculated moments can open a gap as narrow as this crystal's in one that is really a metal, as r²SCAN's do in TaSe₂, though a real gap may also be wider."]}, "run_times": {"this_property": ["r²SCAN single point with band energies, 7 runs (36 atoms, 64 k-points, spin-polarised): from 39 s (bands at 1 k-point) to 4.1 min (bands at 320 k-points) on 16 vCPUs, summing to 16 min.", "BoltzTraP2, band interpolation and Boltzmann transport (36 atoms, 18 bands, 815 irreducible k-points): 35 s on 4 vCPUs (Intel Xeon).", "Together these used 4.3 vCPU-hours."]}}